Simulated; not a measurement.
{"formula": "IrPd2Al3", "space_group": "P4/mmm", "property": "optical response and colour of a metal", "method": {"name": "r²SCAN", "program": "dft", "known_error": "In our tests on 21 metals, its reflectance near 633 nm missed the measured one by 4 percentage points in the median, but by 19 to 28 in copper, TiN and AuAl₂, and in an earlier test by 38 in VN."}, "notes": ["The spectrum is that of independent particles, without local fields or spin–orbit coupling. The free electrons' damping isn't calculated, but taken as 0.1 eV. The transitions between bands are smeared by 0.1 eV, and their lifetimes, which would smooth peaks and dips, are left out.", "A reflectance is a flat surface's at normal incidence, and the colour is that of its mirror reflection in daylight. They and ε are means over polarisations. The film is free-standing and has that mean ε, and the sunlight is AM1.5G. The sphere is far smaller than the wavelength, and a value for a range is a mean over photon energy. The dip is the lowest clear local minimum from 390 to 750 nm, and its place is only rough.", "The lowest plasmon is taken as the first energy at which ε₁ rises through zero with an ε₂ under 2, or under 5 if that zero is sharp. The strongest peak of energy loss can lie far higher. Over 8 eV ε₁ often grazes zero, so the plasmon can be many eV wide, and another zero could have counted. Its energy hasn't been tested against measurement."], "values": {"unscreened_plasma_energy_of_free_electrons_eV": 6.08, "least_unscreened_plasma_energy_over_polarisations_eV": 5.89, "polarisation_of_plasmon_and_onset": "none, as they are those of the mean ε", "lowest_plasmon_eV": 19.36, "interband_onset_eV": null, "reflectance_percent": {"450 nm": 31, "550 nm": 46, "633 nm": 54, "650 nm": 55}, "permittivity_at_633_nm": {"ε1": -5.0, "ε2": 8.3}, "dip_in_reflectance": {"wavelength_nm": 460, "reflectance_percent": 31}, "interband_ε2": {"0.5 eV": 46, "0.75 eV": 40, "1 eV": 22, "1.25 eV": 13, "1.5 eV": 13, "2 eV": 7.7, "3 eV": 8.2, "5 eV": 6.4}, "plasmonic_quality_−ε1/ε2_at_633_nm": 0.6, "colour_CIELAB": {"L*": 73, "a*": 4, "b*": 16, "C*": 17}, "sunlight_absorbed_by_an_opaque_piece_percent": 38, "daylight_through_a_10_nm_film_percent": 49, "width_of_hyperbolic_range_eV": 0.0, "absorption_of_a_small_sphere_in_water_um2_per_um3": {"400 to 700 nm": 25, "700 to 1350 nm": 6.8}, "mean_interband_ε2_from_800_to_2500_nm": 26}, "structure": {"cell": {"a": 2.968, "c": 9.493}, "sites": [["Ir", "1a", 0, 0, 0], ["Pd", "2g", 0, 0, 0.3296], ["Al", "1d", 0.5, 0.5, 0.5], ["Al", "2h", 0.5, 0.5, 0.1618]], "relaxed_in": "r²SCAN", "starting_structure": "a calculated one from the Alexandria database"}, "ground_state": {"method": "r²SCAN", "program": "dft", "energy_above_hull_meV_per_atom": 29, "magnetic_order": "none"}, "notes_on_the_results": {"notes": ["The free electrons' plasma energy is 6.08 eV (6.2 across c and 5.9 along c). The mean ε₁ first rises through zero at 2.42 eV, but with an ε₂ of 6.2 that is too damped to count as a plasmon. The lowest zero that is sharp, or has little loss, is the plasmon at 19.36 eV.", "Up to 8 eV, the mean ε₂ of the transitions between bands has a local peak of 11 at 3.8 eV. It is already over 1 at 0.3 eV, the lowest energy that is looked at, so no onset is given. A clear window, in which it stays under 1 just above the plasmon, is looked for only where the plasmon lies under 5 eV.", "At 633 nm, by axis, ε is −2.0 + 8.2i across c and −11 + 8.6i along c. Depending on the polarisation, it reflects 45% across c and 72% along c, a contrast of 27 points.", "Between 0.5 and 5 eV, a small sphere of it in water absorbs with its most prominent peak at 2.40 eV, where its cross-section for each volume is 33 μm² per μm³ and ε is −3.7 + 5.1i for the polarisation that absorbs most. By 5 eV that cross-section has risen further, to 50. The sphere's plasmon needs ε₁ near −3.5 and a small ε₂.", "From 2.26 eV to 2.61 eV, ε₁ is negative for one polarisation and positive for another, and that is the widest of several such stretches. But to count as hyperbolic it has to be larger in size than ε₂ in both, and no such range is 0.05 eV wide. Within that stretch it comes nearest at 2.49 eV, where ε is 2.4 + 7.0i across c and −1.9 + 5.1i along c."]}, "run_times": {"this_property": ["r²SCAN single point with independent-particle optics (6 atoms, 726 k-points, 363-point k-mesh for the optics, 74 bands, k·p interpolation between the k-points): 29 s on 4 vCPUs (AMD EPYC)."]}}